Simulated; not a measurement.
{"material": "amorphous Ga₂₈Sb₂₇Te₃₉Se₆", "nominal_atomic_percent": {"Ga": 28.0, "Sb": 27.0, "Se": 6.0, "Te": 39.0}, "how_its_cells_were_made": "A learned potential (a NEP) cooled 6 melts of about 100 atoms (starting temperature 1200 K) at 0.7 K/ps, under 0.3 GPa, and another, PET-MAD, annealed them. VASP, in r²SCAN+rVV10 without spin, then relaxed each glass's atoms and volume at 0 K. The melts were cooled under a load, which was chosen to bring six trial glasses near their measured densities. So fast a quench leaves more disorder than a real glass has, and the composition may really crystallise or unmix.", "cell": "Number 6 of 6. One cell's values scatter about the glass's.", "atoms_in_the_cell": {"Ga": 29, "Sb": 27, "Se": 6, "Te": 40}, "structure": {"method": "A learned potential's quench, last relaxed in r²SCAN+rVV10 by our DFT code.", "cubic_cell_side_angstrom": 14.855, "positions_angstrom": {"Ga": [[2.43, 11.28, 12.71], [6.18, 7.01, 10.15], [12.54, 4.24, 14.78], [3.26, 5.84, 8.25], [14.83, 0.59, 4.45], [14.19, 12.51, 10.71], [4.89, 14.35, 8.03], [4.17, 13.46, 4.82], [0.91, 13.81, 7.31], [6.87, 1.31, 2.75], [10.89, 12.35, 12.45], [13.3, 6.08, 11.17], [2.09, 4.07, 13.59], [0.93, 4.38, 2.52], [8.52, 9.17, 11.71], [5.69, 3.22, 0.0], [5.47, 9.61, 3.8], [11.65, 9.38, 10.55], [8.11, 13.01, 4.64], [4.48, 14.42, 12.4], [2.49, 3.0, 6.32], [2.54, 8.14, 1.36], [10.77, 0.97, 4.24], [11.96, 5.02, 2.14], [1.27, 0.02, 12.56], [14.21, 12.54, 14.82], [6.14, 10.8, 7.63], [12.5, 12.62, 3.24], [7.55, 12.88, 10.43]], "Sb": [[4.22, 5.38, 14.44], [5.05, 9.45, 9.83], [9.82, 5.31, 9.82], [12.16, 12.12, 5.84], [12.66, 9.26, 1.6], [10.65, 3.65, 4.01], [12.32, 8.7, 4.5], [2.83, 8.9, 11.67], [9.33, 5.01, 12.77], [8.49, 2.4, 6.75], [3.29, 5.72, 2.21], [14.0, 5.91, 3.69], [4.31, 8.86, 14.29], [7.63, 5.94, 8.17], [5.88, 6.04, 3.55], [9.72, 10.89, 4.94], [9.08, 6.15, 4.51], [11.26, 6.75, 6.36], [8.89, 1.45, 14.59], [5.76, 13.26, 14.39], [1.76, 7.62, 5.28], [6.41, 3.37, 8.48], [11.18, 14.69, 6.65], [0.54, 3.18, 10.01], [3.47, 11.67, 0.26], [7.2, 14.64, 6.64], [12.71, 4.35, 5.86]], "Se": [[4.19, 12.25, 7.04], [8.11, 12.1, 8.24], [13.54, 8.12, 9.94], [2.69, 13.26, 11.28], [8.85, 14.76, 3.0], [14.33, 11.32, 2.14]], "Te": [[1.91, 2.25, 3.85], [2.76, 8.36, 7.96], [9.11, 14.14, 12.0], [12.68, 3.83, 9.96], [9.43, 8.63, 9.33], [4.35, 5.18, 10.51], [13.85, 0.84, 6.96], [10.14, 6.93, 1.97], [2.65, 0.93, 8.04], [7.72, 3.61, 1.76], [1.46, 13.21, 4.73], [4.91, 0.79, 1.02], [10.68, 9.78, 13.09], [1.25, 14.29, 0.24], [7.16, 2.68, 12.72], [0.9, 4.73, 7.56], [9.18, 2.4, 9.48], [0.79, 11.69, 8.72], [11.74, 11.97, 9.94], [14.54, 9.38, 6.01], [5.3, 1.11, 4.92], [4.59, 4.56, 6.3], [3.02, 1.95, 12.18], [11.98, 6.44, 13.37], [5.96, 0.14, 10.29], [1.03, 5.54, 11.58], [13.95, 0.22, 11.19], [6.53, 10.96, 11.9], [11.89, 13.58, 14.49], [14.62, 10.87, 12.83], [0.03, 7.58, 0.79], [6.5, 8.79, 6.03], [10.35, 11.51, 2.17], [5.89, 12.23, 3.25], [12.93, 0.4, 2.65], [0.16, 3.15, 0.25], [6.59, 8.25, 1.91], [2.81, 9.69, 3.59], [11.15, 2.54, 13.23], [7.17, 7.13, 12.61]]}}, "density": {"method": "The volume that VASP's r²SCAN+rVV10 gave after the learned potential's quench.", "known_error": "It was about 4% under the measured density in 32 chalcogenide glasses and films.", "g_per_cm3": 5.51}, "thermal_conductivity": {"method": "Calculated by the harmonic theory of Allen and Feldman, in r²SCAN+rVV10 without spin, by our plane-wave PAW DFT code. That relaxed the cell's atoms again at its volume, to 0.003 eV/Å, and found its force constants by perturbation theory, at 420 eV and Γ. They were interpolated to 4×4×4 wavevectors. The long-ranged forces of the Born charges are left out in this cell, where the filled and empty levels at that k-point, which may be a defect's, lie within 0.5 eV, and the levels there are smeared by 0.05 eV. A mode's diffusivity sums its couplings to the others by the heat flux, and we gave that sum's delta function a Gaussian's standard deviation of 0.34 meV, which is four spacings of the lower half of the modes. The modes have Bose–Einstein statistics, and the structure is frozen at every temperature. Anharmonicity, the long free paths of sound waves, any electrons' heat and a film's interfaces are left out.", "known_error": "It usually reads low, and it failed its check on changes. For about 35 chalcogenide glasses and films at room temperature, it gave a median of about 0.75 of the measured value, and 0.6 to 1.15 for eight in ten. Most bulk selenides read about 0.7, as did Ge₂Sb₂Te₅, the best-measured film, while one laboratory's films and two Te-rich glasses mostly read high. It followed the changes among bulk Ge–Ga–Se glasses, but among like tellurides it did worse than assuming none. Other temperatures are unchecked, and many such glasses soften or crystallise below 600 K.", "at_300_k_w_per_m_k": 0.142, "along_x_y_and_z_at_300_k_w_per_m_k": [0.155, 0.146, 0.124], "by_temperature_w_per_m_k": {"100 K": 0.132, "150 K": 0.137, "200 K": 0.14, "250 K": 0.141, "300 K": 0.142, "400 K": 0.142, "500 K": 0.143, "600 K": 0.143}}, "run_times": ["r²SCAN+rVV10 relaxation, perturbation theory and Allen–Feldman sums in our DFT code (102 atoms): 4,041 s on 16 vCPUs (AMD EPYC)."]}